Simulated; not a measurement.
{"formula": "In2AlSb3", "space_group": "I-4m2", "property": "doping limits", "method": {"name": "r²SCAN+rVV10 supercells of the charged native defects, at one k-point, corrected for their size, and set against HSE06's band edges", "program": "VASP 6.6.1, with our DFT code for the band edges and the permittivity, and pydefect 0.10.1 for the correction", "known_error": "Where two crystals' limits differed by 0.75 eV or more, the one with the lower value had reached the higher measured carrier density in 26 of 26 p-type pairs, mostly against three oxides, and 36 of 47 n-type ones, and in wide gaps the limits can be too hopeful by 0.7 eV or more."}, "notes": ["The limits are from vacancies of In, Al and Sb; interstitial In, Al and Sb; the antisites Sb on Al, Sb on In, Al on Sb, In on Sb and In on Al. Net charges are in brackets, with any spin. With its electrons paired, each is taken at its usual charges, or, if it has none, at growing charges of both signs, up to one that is too great for it, and beyond 4 only as far as its ions' full charges lead. Unpaired electrons are tried where one of those states has a level for them. A listed state needn't be the defect's stable one anywhere in the gap, and at a high charge may include carriers that the host traps beside it. The supercell has 54 atoms, and its images lie 13.6 Å apart. There, at one mean-value k-point, away from Γ, VASP relaxed 60 defect structures with PBEsol, and then, with r²SCAN+rVV10, each defect's best at each charge that it held. A relaxation stops, often at its first step in the second functional, once it is predicted to gain under 4 meV more in the first or 8 meV in the second, and that gain is counted. One that runs out of steps may have up to 50 meV left. The size correction (after Kumagai and Oba) uses a static permittivity of 14.4 to 14.7 by axis.", "A limit is the Fermi level at which the first of these native defects costs nothing, and says nothing of whether a dopant dissolves or is shallow.", "The remaining notes are on the crystal's structure and ground state.", "Without spin–orbit coupling, a narrow gap in r²SCAN+rVV10 of a compound of Sb, Te, Hg or Tl can be too wide as well as too narrow.", "With spin–orbit coupling a gap in r²SCAN+rVV10 is usually too narrow, so it needn't be nearer the real one than the gap without."], "caution": "Some of these results are doubtful; see the notes after them.", "values": {"host_band_gap_eV": 0.94, "p_type_limit_above_valence_band_eV": -0.7, "n_type_limit_below_conduction_band_eV": -0.3, "growth_for_these_limits": "the best for each doping"}, "structure": {"cell": {"a": 4.519, "c": 19.214}, "sites": [["In", "4e", 0, 0, 0.3365], ["Al", "2a", 0, 0, 0], ["Sb", "2c", 0, 0.5, 0.25], ["Sb", "4f", 0, 0.5, 0.5762]], "relaxed_in": "r²SCAN+rVV10", "starting_structure": "a calculated one, made by putting other elements into a structure from the Materials Project or the Crystallography Open Database and relaxing it with the learned potential PET-OMat"}, "ground_state": {"method": "r²SCAN+rVV10", "program": "our DFT code", "energy_above_hull_meV_per_atom": 8, "magnetic_order": "none"}, "notes_on_the_results": {"notes": ["Aligned by the mean electrostatic potential, HSE06's valence-band top lies 0.15 eV below r²SCAN+rVV10's, and its conduction-band bottom 0.10 eV above r²SCAN+rVV10's, whose gap is 0.69 eV with the supercell's settings. These values leave out spin–orbit coupling, which narrows the ground state's gap by 0.21 eV. The chemical potentials are bounded by the crystal's competing phases, calculated in our DFT code with r²SCAN+rVV10 at 0 K. Any lower form of its own formula is ignored. These energies put the crystal 8 meV per atom above its competing phases of other formulas, which is within the functional's error, so it is taken as level with them, which narrows the chemical potentials' range or fixes them.", "p-type limit: −0.70 eV, counted from the valence-band top into the gap, and so inside the band. Only with the Fermi level there would interstitial In (3+) and Sb on Al (2+) cost nothing. This is with chemical potentials, counted from the elements at 0 K, of −0.01 eV for In, −0.09 eV for Al and −0.39 eV for Sb, in equilibrium with solid InSb from the Materials Project and solid InAlSb₂ from Alexandria. The limit depends on how stable solid InAlSb₂ really is, for which only a predicted structure was used.", "In that growth, with the Fermi level at the valence-band top, the formation energies, in the order in which the donors would pin it, are 2.10 eV for interstitial In (3+), 1.40 eV for Sb on Al (2+), 1.43 eV for Sb on In (2+), 2.15 eV for interstitial Al (3+), 1.64 eV for interstitial In (2+, spin 1/2), 1.71 eV for interstitial Al (2+, spin 1/2), 2.81 eV for interstitial Sb (3+), 2.81 eV for interstitial Sb (2+, spin 1/2), 1.43 eV for interstitial In (+), 1.56 eV for Sb on Al (+, spin 1/2), 1.59 eV for Sb on In (+, spin 1/2), 1.65 eV for interstitial Al (+), 1.94 eV for the Sb vacancy (+) and 2.86 eV for interstitial Sb (+). Where a defect costs more at a greater charge, by these energies it never takes that charge with the Fermi level in the gap. Interstitial In (3+) has 4 Sb at 2.88 to 2.94 Å, 5 In at 3.17 to 3.50 Å and 1 Al at 3.44 Å.", "n-type limit: −0.30 eV, counted from the conduction-band bottom into the gap, and so inside the band. Only with the Fermi level there would the Al vacancy (3−) and In on Sb (2−) cost nothing. This is with chemical potentials, counted from the elements at 0 K, of −0.02 eV for In, −0.10 eV for Al and −0.38 eV for Sb, in equilibrium with solid InSb from the Materials Project and solid InAlSb₂ from Alexandria. The limit depends on how stable solid InAlSb₂ really is, for which only a predicted structure was used.", "In that growth, with the Fermi level at the conduction-band bottom, the formation energies, in the order in which the acceptors would pin it, are 0.90 eV for the Al vacancy (3−), 0.60 eV for In on Sb (2−), 0.66 eV for Al on Sb (2−), 1.05 eV for the In vacancy (3−), 1.37 eV for the Sb vacancy (3−), 1.89 eV for the Sb vacancy (4−, spin 1/2), 1.26 eV for the Al vacancy (2−, spin 1/2), 1.40 eV for the Sb vacancy (2−, spin 1/2), 1.42 eV for the In vacancy (2−, spin 1/2), 0.75 eV for In on Sb (−, spin 1/2), 0.99 eV for Al on Sb (−, spin 1/2), 3.97 eV for interstitial Sb (3−), 1.43 eV for the Sb vacancy (−), 3.62 eV for interstitial Sb (2−, spin 1/2) and 2.85 eV for interstitial Sb (−). Where a defect costs more at a greater charge, by these energies it never takes that charge with the Fermi level in the gap. Around the Al vacancy (3−), its 4 nearest Sb (at first 2.69 Å away) move by 0.2 to 0.4 Å inwards.", "The Sb vacancy (3+) and the Sb vacancy (2+) are left out, since each doesn't hold that charge here, and takes electrons from the valence band or from distant atoms. In on Al (2−) and In on Al (−) are left out, since each doesn't hold that charge here, and gives electrons to the conduction band or to distant atoms. Whether a defect holds a charge was tested only in PBEsol or r²SCAN, so a state that is left out might be held with the Fermi level between r²SCAN's band edge and HSE06's. Both limits lie beyond r²SCAN's own band edges, so such a state could pin the Fermi level sooner. A hole or an electron in a wide orbital that is made of a band's own states is taken to move with that band's edge from r²SCAN to HSE06. The formation energies above include that change, which is 0.30 eV for interstitial Al (3+), 0.15 eV for interstitial Al (2+, spin 1/2), 0.30 eV for interstitial In (3+), 0.15 eV for interstitial In (2+, spin 1/2), 0.15 eV for the Al vacancy (2−, spin 1/2) and 0.15 eV for the In vacancy (2−, spin 1/2). Far inside a band, a charge state that wasn't calculated can form first. So may one that the defect doesn't hold at the band's edge. Such a limit can therefore be too hopeful, by up to about 1 eV."]}, "run_times": {"this_property": ["Our DFT code, r²SCAN single point, 2 runs (6 atoms): 7 s (75 k-points) and 12 s (243 k-points) on 4 vCPUs (AMD EPYC).", "Our DFT code, r²SCAN single point with band energies, 3 runs (6 atoms, 147 k-points): from 7 s (bands at 4 k-points) to 18 s (bands at 65 k-points) on 4 vCPUs (AMD EPYC), summing to 33 s.", "Our DFT code, HSE06 single point (6 atoms, 72 k-points): 26 s on 16 vCPUs (AMD EPYC).", "Our DFT code, r²SCAN DFPT Γ-point phonons, permittivity and Born charges with their ground state (6 atoms, 243 k-points, further k-points of its own for the field's response): 49 s on 16 vCPUs (AMD EPYC).", "pydefect, finite-size charge corrections, 89 runs: 2 to 4 s each on 4 vCPUs, summing to 3.5 min.", "Its runs, timed or not, include those on the perfect crystal, and any on an element, but not those behind its hull of competing phases."]}}